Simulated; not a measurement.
{"formula": "LiVO2", "space_group": "R-3m", "property": "sound speeds, the Debye temperature, and rough estimates of the thermal conductivity", "method": {"name": "Christoffel's equation for sound, starting from the crystal as relaxed in r²SCAN", "program": "dft", "run_in": "r²SCAN", "by_quantity": ["Debye temperature, longitudinal speed of sound, transverse speed of sound: r²SCAN, from the elastic constants"], "in_general": "The elastic constants, from strained cells in the ground state's own method, give the speeds and the Debye temperature. Cahill's model gives the conductivity of a glass, and Slack's formula a rough one for the crystal, with no scattering calculated and the anharmonicity guessed from Poisson's ratio. In our test on 51 measured crystals, with r²SCAN's elastic constants, Slack's was typically off by a factor of 2.6, either way. The ground state's own program gives the stresses. Our own scripts fit the elastic constants to them, and apply the published formulas."}, "structure": {"cell": {"a": 2.891, "c": 14.573}, "sites": [["Li", "3a", 0, 0, 0], ["V", "3b", 0, 0, 0.5], ["O", "6c", 0, 0, 0.2444]], "relaxed_in": "r²SCAN", "starting_structure": "a calculated one from the Materials Project"}, "values": {"longitudinal_sound_speed_of_a_polycrystal_in_km/s": 7.59, "shear_sound_speed_of_a_polycrystal_in_km/s": 4.48, "Debye_mean_of_the_sound_speeds_in_km/s": 4.92, "highest_sound_speed_in_any_direction_in_km/s": 8.31, "lowest_sound_speed_in_any_direction_in_km/s": 3.73, "acoustic_impedance_of_a_polycrystal_in_MRayl": 32.2, "Debye_temperature_from_the_elastic_constants_in_K": 709, "least_lattice_thermal_conductivity_at_300_K_by_Cahill's_model_in_W/(m_K)": 1.59, "lattice_thermal_conductivity_at_300_K_by_Slack's_formula_in_W/(m_K)": 34.9}, "notes_on_the_results": {"notes": ["Sound, from the elastic constants by the DFT code's r²SCAN: in a polycrystal 7.59 km/s lengthwise and 4.48 in shear, from a bulk modulus of 131 GPa, a shear modulus of 85.1 GPa and a density of 4.25 g/cm³. Its acoustic impedance is 32.2 MRayl.", "The three waves' speeds in km/s are 8.28, 5.11 and 3.73 along a; 7.55, 3.81 and 3.81 along c. Over all directions they range from 3.73 to 8.31.", "Debye temperature: 709 K, from a mean speed of 4.92 km/s, which is over the single crystal's directions and weights the slowest waves most.", "Cahill's model gives 1.59 W/(m K) at 300 K for the conductivity that its lattice would have as a glass, which is roughly the least that it could have.", "Slack's formula gives 35 W/(m K) at 300 K, for 4 atoms in the primitive cell and a Grüneisen parameter of 1.42, which is only guessed from Poisson's ratio, 0.23. No scattering of phonons was calculated."]}, "run_times": {"this_calculation": ["r²SCAN relaxation in a fixed cell for the elastic constants, 9 runs (8 atoms, 686 k-points, spin-polarised): from 10 s (3 steps) to 51 s (4 steps) on 16 vCPUs, summing to 3.6 min."]}}